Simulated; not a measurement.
{"formula": "ZrNbB3", "space_group": "Cmcm", "property": "Bader charges", "method": {"name": "r²SCAN, with Bader's analysis of the density", "program": "our DFT code", "known_error": "In our tests on over 100 crystals, our DFT code's and VASP's mean charges of an element differed by 0.01 e in the median, and by about 0.3 e at most, in perchlorates, where our DFT code's match a calculation with all the electrons."}, "notes": ["Sites are numbered by element in the order of the structure's list, and are given only where an element's atoms differ by 0.05 e or more.", "A Bader charge is not an oxidation state: in a salt it's usually smaller, and in an alloy it also counts how the atoms share the space.", "Our own script averages the atoms' charges, and gives any maximum of the density on a bond between two like atoms of a non-metal or metalloid to those atoms.", "Electrons between the atoms, as in an electride, count as an atom's unless the density has a maximum there."], "structure": {"cell": {"a": 3.43, "b": 19.72, "c": 3.172}, "sites": [["Zr", "4c", 0, 0.0702, 0.25], ["Nb", "4c", 0, 0.7957, 0.25], ["B", "4c", 0, 0.3829, 0.25], ["B", "4c", 0, 0.4766, 0.25], ["B", "4c", 0, 0.6663, 0.25]], "relaxed_in": "r²SCAN", "starting_structure": "a calculated one, made by putting other elements into a structure from the Materials Project or the Crystallography Open Database and relaxing it with the learned potential PET-OMat"}, "values": {"mean_charges_e": {"Zr": 1.67, "Nb": 1.07, "B": -0.92}, "charges_of_unlike_sites_e": {"B1": -0.86, "B2": -0.84, "B3": -1.05}, "mean_basin_volumes_Å3": {"Zr": 11.4, "Nb": 13.4, "B": 9.6}}, "ground_state": {"method": "r²SCAN", "program": "our DFT code", "energy_above_hull_meV_per_atom": 25, "magnetic_order": "none"}, "run_times": {"this_property": ["Our DFT code, r²SCAN single point with Bader charges (10 atoms, 832 k-points): 29 s on 4 vCPUs (AMD EPYC)."]}}